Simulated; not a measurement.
{"formula": "Mo2Fe3B2", "space_group": "Cmmm", "property": "magnetic ground state among collinear orders", "method": {"name": "r²SCAN", "program": "dft", "known_error": "On metals of V to Ni other than oxides and halides in our tests, it told rightly whether a magnet has a net moment or is an antiferromagnet in 82 of 96, made strong magnets' net moments 14% too large on average, and gave moments to 13 of 22 that have no magnetic order. Its competing phases and elements may have used any of our builds. Put on one zero, their energies agreed within 0.13 meV per atom in nine of ten, but about one magnetic run in fifty ended in another state."}, "notes": ["The moments are spins alone, and a site's is that within a sphere whose radius is about 0.4 of its atom's shortest bond.", "A label such as Fe1 counts that element's sites, in the structure's order.", "The polarisation is averaged over about 0.1 eV.", "Moments that are too large can reverse the polarisation's sign, as they do in iron.", "r²SCAN puts the magnetic metals Cr, Fe and Co too low in energy beside many of their compounds, so one that has been made can seem unstable, most of all where that element is among its competing phases.", "In our tests r²SCAN made most magnetic metals' net moments too large, a few by over half. A weak moment can be several times too large, and even a large one may not be real."], "caution": "Some of these results are doubtful; see the notes after them.", "values": {"magnetic_order": "ferromagnetic", "kind_of_order_is_decided_in_this_method": false, "net_moment_μB_per_formula_unit": 7.99, "magnetisation_T": 1.2, "site_moments_μB": {"Fe1": 2.82, "Fe2": 2.78}, "spin_polarisation_at_fermi_level_percent": 7, "list_of_orders": [{"order": "parallel spins", "energy_meV_per_magnetic_atom": 0}, {"order": "spins opposed in none of the Fe1–Fe2 pairs at 2.53 Å, none of the Fe2–Fe2 pairs at 2.66 Å and all at 5.89 Å", "energy_meV_per_magnetic_atom": 2.8}, {"order": "spins opposed in half of the Fe1–Fe2 pairs at 2.53 Å, all of the Fe2–Fe2 pairs at 2.66 Å and all at 5.89 Å", "energy_meV_per_magnetic_atom": 180}, {"order": "spins opposed in all of the Fe1–Fe2 pairs at 2.53 Å, none of the Fe2–Fe2 pairs at 2.66 Å and all at 5.89 Å", "energy_meV_per_magnetic_atom": 414}]}, "structure": {"cell": {"a": 3.018, "b": 16.695, "c": 3.08}, "sites": [["Mo", "4i", 0, 0.1755, 0], ["Fe", "2a", 0, 0, 0], ["Fe", "4j", 0, 0.4204, 0.5], ["B", "4j", 0, 0.2801, 0.5]], "relaxed_in": "r²SCAN", "starting_structure": "a calculated one from the Alexandria database"}, "ground_state": {"method": "r²SCAN", "program": "dft", "energy_above_hull_meV_per_atom": 58}, "notes_on_the_results": {"notes": ["By their coarse meshes of k-points, the list's energies can be several meV off.", "The magnetic order is undecided, since the lowest states are too close to rank with confidence. One of them has opposed spins and no net moment, and the values are for another.", "This is the lowest state found from 15 collinear starts. The list's distances and energies, per Fe, are from rougher runs with fewer k-points, on the structure relaxed from parallel spins. With the two compared states relaxed and with the full k-points, the best other state lies 0.6 meV per Fe higher. The list leaves out further states, from +219 up."]}}